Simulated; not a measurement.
{"formula": "La5Pd", "space_group": "Cmmm", "property": "orbital make-up of the electronic states", "method": {"name": "r²SCAN, with Löwdin's projections of the states", "program": "our DFT code", "known_error": "In our tests on 61 crystals, our DFT code and VASP agreed within 0.05 eV on a centre and 1 point on a share nine times in ten, but another choice of orbitals often changes a share by 10 to 60% of itself, and typically moves a centre by 0.1 eV, or by 0.3 for an early metal's d and 0.7 for a metal's p."}, "notes": ["Our DFT code projects the states on free atoms' orbitals, made orthogonal by Löwdin's method, and our own script averages over energy, so counts and shares are approximate.", "A shell's centre is the mean energy of the middle 80% of its filled states, over all its element's atoms, and its marks are the means around their 10% and 90% points. Its count includes its share of the bonds, so a formally empty shell has one too.", "Energies are from the Fermi level, and states are counted down to −12 eV, or −17 for La 5d. A shell may have gaps between its marks, so its centre is a mean and needn't be a level. Weight in a distant band can pull a mark far out, and the centre too.", "Densities of states are of both spins, and are converged to about 5%, except beside narrow peaks and in dips. Those at the Fermi level are averaged over about 0.1 eV, so beside a steep edge they take in its tail.", "The rest of the states lies in shells that aren't named, such as most elements' outer s, or in no orbital, as between the atoms. Most metals' empty p shells aren't projected on, so their neighbours' counts and shares take in part of that weight.", "The d shell of La is wide enough to take in part of the neighbours' states, so its weight in the filled states and at the Fermi level can be too high.", "The f shell of La is empty in the free atom, so its count is mixed in from other states, and its weight in the filled states and at the Fermi level depends much on the projection."], "values": {"filled_shells": {"La 5d": {"electrons_per_atom": 2.2, "centre_eV": -1.02, "lower_mark_eV": -2.8, "upper_mark_eV": -0.2}, "La 4f": {"electrons_per_atom": 0.1, "centre_eV": -0.9, "lower_mark_eV": -3.2, "upper_mark_eV": -0.1}, "Pd 4d": {"electrons_per_atom": 9.2, "centre_eV": -3.34, "lower_mark_eV": -3.7, "upper_mark_eV": -2.9}}, "states_at_the_fermi_level_per_eV_per_atom": 1.23, "mean_states_per_eV_per_atom_in_ranges_from_the_fermi_level": {"−1.5 to 0 eV": 1.23, "−0.3 to 0 eV": 1.25, "0 to 0.3 eV": 1.33, "0 to 1.5 eV": 1.6}, "shares_at_the_fermi_level_percent": {"La 5d": 77, "La 4f": 9, "Pd 4d": 2, "the rest": 11}, "states_at_the_fermi_level_per_eV_per_atom_of_its_element": {"La 5d": 1.15, "La 4f": 0.13, "Pd 4d": 0.18}}, "structure": {"cell": {"a": 5.859, "b": 17.683, "c": 3.871}, "sites": [["La", "2a", 0, 0, 0], ["La", "4i", 0, 0.3731, 0], ["La", "4j", 0, 0.1857, 0.5], ["Pd", "2c", 0.5, 0, 0.5]], "relaxed_in": "r²SCAN", "starting_structure": "a calculated one from the Alexandria database"}, "ground_state": {"method": "r²SCAN", "program": "our DFT code", "energy_above_hull_meV_per_atom": 68, "magnetic_order": "none"}, "notes_on_the_results": {"notes": ["Within 1.5 eV of the Fermi level the density of states, per eV and atom and averaged over about 0.1 eV, is highest (2.70) at the upper end of that range. Within 1.5 eV of the Fermi level it is lowest (0.97) at −0.65 eV."]}, "run_times": {"this_property": ["Our DFT code, r²SCAN single point with density of states (6 atoms, 441 k-points, 2,448-point k-mesh for the density of states): 19 s on 16 vCPUs (AMD EPYC)."]}}